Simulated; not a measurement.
{"material": "amorphous SiO₂/largely crystalline HfO₂ with an oxide layer of 75% Pa and 25% Ga", "family": "dipole layers between amorphous silica and largely crystalline hafnia", "design": {"dopant": "Pa", "codopant": "Ga", "share": 25}, "added_cations_1e14_per_cm2": {"Ga": 1.81, "Pa": 5.44}, "method": "Learned potentials made this structure. NEP89 quenched the two films, and PET-MAD relaxed them, and then, with every mass set to 25 u, melted the middle of the stack at 5000 K, held it at 3200 K for 4.5 ps, cooled it to 1400 K in 9 ps and then to 100 K, and relaxed it. r²SCAN at 500 eV (PAW, Γ point, dipole correction) then relaxed it for up to 12 steps, towards 0.12 eV/Å. Atoms tagged 0 stayed where the potentials put them, and those tagged 2 moved as one body. The undoped stacks' and crystalline oxides' values were calculated beforehand in the DFT code, with the same PAW files. A threshold shift is the vacuum step of a blank, which is the same stack with a layer of HfO₂, less this stack's.", "check_against_measurements": "This method missed its check: for six elements, differences between mean shifts were 0.32 V off, where 0.25 was allowed and predicting no change gives 0.44. That supports a large change's direction, and not its size. The other quantities are unchecked. No measured shift was compared for Ga. No measured shift was compared for Pa.", "limits": "There is no silicon channel, gate metal or fixed charge, and the layer was put at the interface by hand. The potentials have no explicit long-range electrostatics. PET-MAD's energies favour large dipoles more than r²SCAN's do, so it probably exaggerates differences between layers. The slab's free faces can set its gap. The melt's height is fixed by an assumed volume for each oxide, which the added thickness mostly repeats.", "note": "This is one small glass. Its step scatters from glass to glass by 0.6 to 1.2 V, depending on the layer, so only the mean of many is a prediction. A state's shares are as the DFT code divides it among the atoms, and another division would give other shares.", "zero_of_the_shifts": "The blank only adds HfO₂ to HfO₂, which should shift nothing, yet its vacuum step lies 0.26 ± 0.05 V from that of the stack with no layer, for an unknown cause. So the zero of these shifts is unsure by about that much, and those from the blank were mostly more negative than the measured ones. This layer's mean shift is negative from the blank and positive from the stack with no layer, so the calculation doesn't show which way it moves a threshold.", "threshold_shift_of_all_cells_V": {"mean": -0.136, "standard_error": 0.065, "cells": 128, "mean_from_the_stack_with_no_layer": 0.129}, "r2SCAN": {"vacuum_step_hafnia_less_silica_eV": 0.729, "slab_gap_eV": 2.303, "highest_filled_state_shares": {"O": 0.95, "Si": 0.0, "Hf": 0.05, "Pa": 0.0, "Ga": 0.0}, "lowest_empty_state_shares": {"O": 0.1, "Si": 0.0, "Hf": 0.0, "Pa": 0.89, "Ga": 0.0}, "threshold_shift_V": -1.705, "largest_force_left_eV_per_angstrom": 0.106, "dopants": {"Ga": {"effective_coordination_number": 3.95, "oxygen_bond_angstrom": 1.843, "share_of_its_oxygens_on_Si": 0.12, "share_of_its_oxygens_on_Hf": 0.75}, "Pa": {"effective_coordination_number": 5.34, "oxygen_bond_angstrom": 2.173, "share_of_its_oxygens_on_Si": 0.43, "share_of_its_oxygens_on_Hf": 0.47}}, "Si_O_Si_bridges": 41, "oxygens_on_one_Si": 14, "O_O_bonds": 0}, "structure_from_the_learned_potentials": {"cell_angstrom": [10.5, 10.5, 30.0], "elements": "O O O O O O Si O Si Si Si O O O O O Si Si Si O O O O O O Si Si Si O O O Si O O O O Si O O O O Si O O O O Si Si O O Si Si O O Si O O O O O Si Si Si Si O O O Si O O O Si O O Hf O O Hf O Hf O O O Hf O Hf O O O O Hf O Hf Hf Hf Hf O O O O O O Hf O O O Hf O Hf O O O O Hf O O Hf Hf O O O Hf O O Hf O Hf O O O Hf Hf O O O Hf Hf O O O O Hf O O Pa Ga O O Ga O O O O O Pa O O O O Pa Pa O O Pa O O O O Pa O", "tags": "10111001101101000101001001100010000101111001000010001111001111100101010121112212222122111221211121121122211112112222121221122112211122122111222111111111111111111111111111", "positions_angstrom": [[8.014, 2.782, 9.908], [5.072, 6.774, 6.747], [6.591, 4.849, 9.091], [8.096, 4.506, 13.251], [9.233, 3.998, 16.485], [7.881, 7.636, 6.409], [1.552, 8.604, 6.752], [5.736, 9.04, 10.756], [4.996, 5.191, 9.578], [4.148, 9.952, 6.584], [6.562, 10.224, 11.484], [5.16, 6.597, 10.319], [2.979, 3.093, 6.654], [7.333, 0.242, 15.34], [3.766, 5.393, 8.476], [9.77, 1.144, 8.841], [4.413, 2.364, 6.885], [5.209, 7.321, 15.003], [8.202, 1.289, 9.245], [4.546, 4.014, 10.545], [1.189, 4.68, 8.236], [5.832, 3.13, 6.577], [9.028, 6.396, 15.326], [2.469, 7.542, 7.616], [9.342, 5.638, 5.688], [1.546, 6.172, 11.931], [3.798, 0.865, 12.168], [9.357, 4.074, 6.135], [6.7, 7.83, 8.601], [0.802, 9.751, 7.615], [1.113, 6.292, 10.321], [0.252, 5.694, 9.097], [4.373, 0.968, 6.037], [9.897, 6.681, 8.096], [2.63, 5.498, 6.153], [7.666, 7.236, 11.068], [3.447, 0.871, 9.038], [3.785, 0.549, 13.861], [0.561, 9.981, 10.245], [5.224, 4.606, 12.986], [0.173, 5.824, 12.744], [7.42, 2.819, 6.857], [1.883, 1.278, 8.855], [2.667, 4.992, 12.107], [0.444, 3.66, 6.047], [4.423, 2.023, 8.474], [1.805, 4.212, 6.779], [0.62, 0.262, 8.855], [3.497, 2.51, 12.395], [3.784, 10.035, 8.177], [9.432, 7.019, 6.556], [6.34, 7.835, 7.023], [2.217, 0.029, 12.198], [9.435, 4.937, 9.77], [6.373, 7.675, 10.208], [0.696, 3.134, 14.171], [8.34, 2.939, 5.449], [7.462, 1.465, 7.79], [2.215, 7.506, 12.568], [3.838, 0.669, 10.535], [3.98, 4.027, 12.083], [8.074, 4.255, 9.326], [2.398, 7.992, 14.131], [3.541, 6.37, 7.202], [8.438, 3.956, 7.533], [7.501, 0.293, 10.237], [2.795, 9.296, 5.879], [6.593, 4.225, 13.842], [5.598, 9.187, 6.459], [7.579, 9.658, 12.575], [0.24, 7.899, 6.012], [0.645, 10.019, 11.873], [7.786, 3.04, 22.533], [3.602, 3.168, 18.666], [2.493, 6.461, 20.318], [6.684, 7.321, 18.917], [7.786, 10.041, 22.533], [3.947, 1.286, 23.03], [6.443, 4.936, 20.636], [1.282, 6.535, 24.125], [7.83, 1.288, 24.49], [10.314, 6.537, 22.731], [10.313, 3.037, 22.733], [7.824, 3.263, 20.514], [2.577, 4.786, 24.501], [1.282, 3.035, 24.126], [8.408, 0.646, 18.023], [9.115, 6.168, 18.689], [3.129, 10.206, 18.927], [7.829, 4.788, 24.488], [6.537, 3.035, 24.12], [1.157, 6.632, 18.45], [9.2, 4.786, 23.018], [2.421, 2.86, 20.416], [0.127, 4.62, 18.447], [6.479, 0.967, 18.429], [0.136, 1.286, 24.546], [0.041, 0.828, 16.003], [0.327, 9.991, 19.042], [5.39, 1.285, 24.551], [9.117, 3.258, 18.946], [1.758, 6.809, 15.077], [1.283, 10.035, 24.126], [0.135, 4.787, 24.547], [2.536, 6.539, 22.544], [5.208, 0.058, 17.13], [10.017, 1.349, 19.206], [9.001, 4.887, 20.952], [5.074, 4.492, 19.23], [10.312, 10.035, 22.734], [1.275, 8.133, 20.552], [0.999, 1.37, 20.695], [5.06, 10.036, 22.738], [6.536, 6.534, 24.119], [2.577, 1.289, 24.502], [5.389, 8.284, 24.551], [2.728, 6.33, 16.776], [9.2, 1.286, 23.018], [10.344, 8.637, 12.218], [2.535, 3.04, 22.542], [7.787, 6.539, 22.533], [7.806, 6.468, 20.43], [1.248, 4.68, 20.121], [2.577, 8.288, 24.5], [3.949, 8.285, 23.028], [8.807, 1.468, 20.804], [10.284, 8.061, 19.132], [5.389, 4.785, 24.551], [7.829, 8.287, 24.487], [3.0, 1.88, 15.876], [2.05, 10.111, 20.502], [8.991, 10.14, 16.182], [0.135, 8.284, 24.548], [5.06, 3.035, 22.738], [3.205, 8.188, 17.243], [6.537, 10.034, 24.12], [9.2, 8.285, 23.017], [3.556, 1.302, 20.958], [6.172, 2.605, 19.556], [3.807, 8.085, 20.716], [5.061, 6.535, 22.736], [3.947, 4.785, 23.029], [2.535, 10.042, 22.544], [3.725, 4.685, 20.886], [4.636, 8.766, 18.595], [2.432, 2.87, 17.238], [1.052, 2.588, 18.483], [1.578, 4.544, 16.898], [7.406, 3.738, 16.662], [5.952, 8.003, 16.353], [4.019, 8.216, 14.341], [5.985, 9.942, 19.594], [3.829, 6.058, 18.695], [6.306, 2.332, 16.85], [1.448, 0.994, 14.407], [9.149, 8.847, 14.685], [6.332, 2.629, 14.108], [10.464, 0.64, 12.847], [6.659, 4.915, 17.925], [9.991, 4.714, 14.514], [7.621, 6.791, 17.008], [6.5, 7.192, 14.014], [1.665, 9.373, 14.566], [5.439, 1.067, 15.177], [4.394, 6.082, 15.716], [5.515, 0.691, 12.234], [9.05, 8.042, 20.723], [9.002, 8.492, 17.445], [8.516, 7.814, 13.048], [6.706, 4.839, 15.352]]}, "structure_after_r2SCAN": {"cell_angstrom": [10.5, 10.5, 30.0], "elements": "O O O O O O Si O Si Si Si O O O O O Si Si Si O O O O O O Si Si Si O O O Si O O O O Si O O O O Si O O O O Si Si O O Si Si O O Si O O O O O Si Si Si Si O O O Si O O O Si O O Hf O O Hf O Hf O O O Hf O Hf O O O O Hf O Hf Hf Hf Hf O O O O O O Hf O O O Hf O Hf O O O O Hf O O Hf Hf O O O Hf O O Hf O Hf O O O Hf Hf O O O Hf Hf O O O O Hf O O Pa Ga O O Ga O O O O O Pa O O O O Pa Pa O O Pa O O O O Pa O", "tags": "10111001101101000101001001100010000101111001000010001111001111100101010121112212222122111221211121121122211112112222121221122112211122122111222111111111111111111111111111", "positions_angstrom": [[8.02, 2.776, 9.908], [5.072, 6.774, 6.747], [6.576, 4.818, 9.075], [8.055, 4.169, 13.226], [9.152, 3.932, 16.46], [7.881, 7.636, 6.409], [1.552, 8.604, 6.752], [5.733, 8.99, 10.727], [4.977, 5.152, 9.583], [4.148, 9.952, 6.584], [6.569, 10.162, 11.461], [5.143, 6.554, 10.321], [2.979, 3.093, 6.654], [7.262, 0.029, 15.302], [3.766, 5.393, 8.476], [9.77, 1.144, 8.841], [4.413, 2.364, 6.885], [5.174, 7.09, 14.954], [8.202, 1.289, 9.245], [4.524, 3.953, 10.52], [1.189, 4.68, 8.236], [5.832, 3.13, 6.577], [8.992, 6.206, 15.083], [2.469, 7.542, 7.616], [9.342, 5.638, 5.688], [1.522, 6.051, 11.925], [3.78, 0.746, 12.156], [9.357, 4.074, 6.135], [6.7, 7.83, 8.601], [0.802, 9.751, 7.615], [1.126, 6.257, 10.318], [0.252, 5.694, 9.097], [4.373, 0.968, 6.037], [9.897, 6.681, 8.096], [2.63, 5.498, 6.153], [7.656, 7.134, 11.024], [3.447, 0.871, 9.038], [3.74, 0.416, 13.829], [0.55, 9.932, 10.209], [5.216, 4.428, 12.963], [0.139, 5.67, 12.698], [7.42, 2.819, 6.857], [1.883, 1.278, 8.855], [2.64, 4.866, 12.084], [0.444, 3.66, 6.047], [4.423, 2.023, 8.474], [1.805, 4.212, 6.779], [0.62, 0.262, 8.855], [3.454, 2.393, 12.353], [3.784, 10.035, 8.177], [9.432, 7.019, 6.556], [6.34, 7.835, 7.023], [2.219, -0.127, 12.163], [9.433, 4.93, 9.755], [6.365, 7.618, 10.199], [0.68, 2.95, 14.196], [8.34, 2.939, 5.449], [7.462, 1.465, 7.79], [2.212, 7.375, 12.552], [3.828, 0.602, 10.52], [3.954, 3.903, 12.059], [8.064, 4.255, 9.342], [2.377, 7.828, 14.126], [3.541, 6.37, 7.202], [8.438, 3.956, 7.533], [7.492, 0.278, 10.218], [2.795, 9.296, 5.879], [6.554, 3.984, 13.836], [5.598, 9.187, 6.459], [7.596, 9.532, 12.507], [0.24, 7.899, 6.012], [0.641, 9.897, 11.836], [7.746, 2.792, 22.466], [3.568, 2.935, 18.612], [2.447, 6.219, 20.266], [6.687, 7.071, 18.814], [7.745, 9.793, 22.466], [3.907, 1.038, 22.963], [6.409, 4.708, 20.577], [1.242, 6.287, 24.058], [7.789, 1.04, 24.423], [10.274, 6.289, 22.664], [10.273, 2.789, 22.666], [7.787, 3.031, 20.46], [2.536, 4.538, 24.434], [1.242, 2.787, 24.059], [8.363, 0.399, 17.967], [9.068, 5.949, 18.604], [3.126, 9.89, 18.889], [7.789, 4.54, 24.421], [6.496, 2.787, 24.053], [1.113, 6.387, 18.382], [9.159, 4.538, 22.951], [2.376, 2.615, 20.373], [0.078, 4.39, 18.411], [6.446, 0.709, 18.454], [0.096, 1.038, 24.479], [-0.003, 0.624, 15.926], [0.292, 9.755, 18.961], [5.349, 1.037, 24.484], [9.057, 3.006, 18.861], [1.715, 6.637, 15.035], [1.242, 9.787, 24.059], [0.095, 4.539, 24.48], [2.495, 6.291, 22.477], [5.186, -0.202, 17.133], [9.979, 1.11, 19.156], [8.973, 4.652, 20.86], [5.034, 4.26, 19.197], [10.272, 9.788, 22.668], [1.231, 7.89, 20.484], [0.952, 1.128, 20.629], [5.02, 9.788, 22.671], [6.496, 6.287, 24.052], [2.536, 1.041, 24.435], [5.349, 8.037, 24.484], [2.697, 6.108, 16.729], [9.159, 1.038, 22.951], [10.334, 8.518, 12.152], [2.494, 2.792, 22.476], [7.746, 6.292, 22.466], [7.774, 6.232, 20.372], [1.206, 4.442, 20.067], [2.537, 8.04, 24.433], [3.908, 8.038, 22.961], [8.751, 1.226, 20.725], [10.254, 7.835, 19.066], [5.349, 4.538, 24.484], [7.788, 8.039, 24.42], [2.991, 1.67, 15.865], [2.011, 9.873, 20.438], [8.938, 9.95, 16.147], [0.095, 8.037, 24.481], [5.02, 2.788, 22.671], [3.169, 7.955, 17.144], [6.496, 9.787, 24.053], [9.16, 8.038, 22.95], [3.507, 1.06, 20.877], [6.123, 2.373, 19.518], [3.786, 7.808, 20.621], [5.02, 6.287, 22.669], [3.907, 4.537, 22.962], [2.494, 9.794, 22.477], [3.688, 4.447, 20.818], [4.616, 8.474, 18.535], [2.382, 2.668, 17.211], [1.0, 2.365, 18.428], [1.524, 4.319, 16.839], [7.345, 3.504, 16.652], [5.917, 7.698, 16.346], [4.001, 8.048, 14.337], [5.978, 9.658, 19.537], [3.804, 5.84, 18.617], [6.276, 2.08, 16.841], [1.451, 0.831, 14.382], [9.122, 8.699, 14.62], [6.204, 2.423, 14.17], [10.493, 0.538, 12.806], [6.614, 4.686, 17.877], [9.965, 4.513, 14.457], [7.63, 6.524, 16.943], [6.466, 7.042, 13.958], [1.641, 9.216, 14.513], [5.36, 0.839, 15.226], [4.325, 5.834, 15.587], [5.501, 0.585, 12.226], [9.013, 7.807, 20.646], [8.976, 8.236, 17.331], [8.502, 7.694, 13.019], [6.694, 4.65, 15.327]]}, "run_times": ["melt and quench of 2 cells with the learned potential PET-MAD, 64 runs (170 atoms): 2,707 to 6,638 s each on 4 vCPUs (AMD EPYC, Intel Xeon).", "r²SCAN relaxation, 128 runs (170 atoms): 291 to 1,567 s each on 16 vCPUs (AMD EPYC, Intel Xeon).", "HSE06 single point, 4 runs (170 atoms): 476 to 1,054 s each on 16 vCPUs (AMD EPYC, Intel Xeon)."]}